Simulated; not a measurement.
{"property": "adsorption energy beyond DFT", "adsorbate": "H2O", "adsorbate_name": "water", "adsorbate_formula": "H2O", "surface": "a free sheet of graphene", "series": ["Adsorption of the hydrides of C, N, O and F on a free sheet of graphene, changing the element", "Adsorption of water and the alcohols, ROH, on a free sheet of graphene, changing the group R", "Adsorption of OHx on a free sheet of graphene, changing the number of H", "Adsorption of oxidants on a free sheet of graphene, changing the oxidant", "Adsorption of H2O on layered materials, changing the material"], "definition": "The energy of the slab with one adsorbate, less those of the relaxed clean slab and the free adsorbate, so that a negative one means binding. It has no zero-point, thermal or spin–orbit term.", "slab": "The sheet has the bulk crystal's lattice, and one atom is held so that it can't drift. Its cell has 50 C, and one adsorbate on one side, which is 0.77 per nm².", "structures": "A value beyond DFT is from single points on r²SCAN+rVV10's lattice and structures, and not at its own minimum. The structure with the adsorbate is the lowest found in which it stays whole, from poses that learned potentials proposed. No atom of it is within bonding distance of the surface, and it has no ordinary hydrogen bond.", "methods": {"RPA": "Exact exchange and the RPA's correlation on PBEsol's orbitals, with PAW, cutoffs of 570 eV for the orbitals and 200 eV for the response, and the DFT code's own corrections for that cutoff and for the mesh. It takes the whole slab, without spin, in a cell 16 Å high, with a shifted 2×2 mesh, and the free adsorbate in a box. The slab has Fermi–Dirac smearing of 0.1 eV.", "the functionals": "Plane-wave PAW DFT, with a dipole correction and Gaussian smearing of 0.2 eV, extrapolated to none. r²SCAN+rVV10 relaxed the slabs at a cutoff of 570 eV with a shifted 3×3 mesh. rev-vdW-DF2 and RPBE-D3 are self-consistent single points on those structures, at 510 eV. D3 is the dftd3 library's, with zero damping for RPBE. The free adsorbate is in a box, at Γ with 0.01 eV of smearing. The DFT code's cutoffs are the middle of a smooth edge, and its single points have its search for lower electronic states. The slab's runs have no spin."}, "known_errors": {"beyond DFT": "Against 7 measured energies of small molecules on graphite, RPA erred by 0.07 eV (24%) on average, nearly all by binding too weakly, which met our marks; r²SCAN+rVV10 erred by 0.01 eV (4%) in the same cases. In tests of convergence alone, a finer mesh or a higher response cutoff moved the RPA by 0.01 eV (1%) on average.", "the functionals": "Against 9 measured energies of hydrocarbons, N₂ and CO on graphite or graphene, r²SCAN+rVV10 passed our check. It missed them by 0.01 eV on average (3% of their mean), and changes between like cases by 0.02 eV (7%). The other methods' errors in the energies were 6% in rev-vdW-DF2 and 6% in RPBE-D3. In 76 adsorptions of molecules on silicon and, less often, its oxide and nitride, mostly weak ones, the mean differences from our values corrected to CCSD(T) were 8% (0.05 eV) for r²SCAN+rVV10, 10% for rev-vdW-DF2, 12% for ωB97M-V, 15% for RPBE-D3 and 17% for HSE06-D3. In 70 random cases, two searches that were at least as thorough as this one differed by over 0.05 eV in five (by up to 1.2 eV, or about 50%), and in a sixth only one of them found a minimum with the molecule whole. So a lower structure is missed in a few per cent or more. In 25 cases, 1.3 to 2 times the area moved the energy by 0.02 eV on average (1%), and 0.19 at most. In 27 cases on nine crystalline faces, a slab half as thick again moved it by 0.01 eV on average (1%) and 0.08 at most, but on rutile TiO₂(110) the thickness moved it by up to 0.3 eV (12%)."}, "adsorption_energy_eV": {"RPA": -0.09, "r²SCAN+rVV10": -0.13, "rev-vdW-DF2": -0.11, "RPBE-D3": -0.13}, "agreement": "All the methods agree on the sign.", "structure": {"about": "In Å, from the slab's nearest atom, with z along the outward normal.", "cell_ang": [[12.274, 0.0, 0.0], [-6.137, 10.629, 0.0], [0.0, 0.0, 17.0]], "adsorbate": ["O 0.36 1.23 3.12", "H 0.04 0.64 2.43", "H -0.25 1.11 3.85"], "nearest_atoms_of_the_slab": ["C 0.00 0.00 0.00", "C 1.23 0.71 0.00", "C -1.23 0.71 0.00", "C 1.23 2.13 -0.01", "C -1.23 2.13 0.00", "C 0.00 -1.42 0.01", "C 0.00 2.83 -0.01", "C 2.46 0.00 0.00", "C -2.46 0.00 0.01", "C 1.23 -2.13 0.01", "C -1.23 -2.13 0.01"]}, "run_times": ["the RPA on PBEsol's orbitals, in the DFT code, 2 runs (50 to 53 atoms): 87 to 94 s each on one H200.", "the RPA on PBEsol's orbitals, for the free adsorbate, in the DFT code (3 atoms): 14 s on one H200."]}